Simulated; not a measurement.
{"formula": "HfZrZnAl", "space_group": "I-4m2", "property": "electric field gradients and quadrupole couplings", "method": {"name": "r²SCAN", "program": "dft", "known_error": "In our tests on 74 crystals, 83 quadrupole couplings of various elements lay typically 10% from the measured ones, and within 25% four times in five, though small ones can be far off."}, "notes": ["The gradients are for atoms at rest. Vzz is the tensor's principal value of largest size. A coupling is the size of eQVzz/h, for the isotope's tabulated quadrupole moment Q (Stone, IAEA, INDC(NDS)-0833, 2021).", "Spin–orbit coupling is left out, which can move the gradients at and beside Hf. In our tests it moved some heavy elements' by next to nothing, and Bi's in Bi₂Se₃ by over half."], "caution": "Some of these results are doubtful; see the notes after them.", "values": {"sites": {"Hf": {"Vzz_1e21_V_per_m2": 10.2, "asymmetry": 0.0, "isotope": "177Hf", "quadrupole_coupling_size_MHz": 832, "highest_NQR_line_MHz": 178}, "Zr": {"Vzz_1e21_V_per_m2": 3.8, "asymmetry": 0.0, "isotope": "91Zr", "quadrupole_coupling_size_MHz": 16.2, "highest_NQR_line_MHz": 4.85}, "Zn": {"Vzz_1e21_V_per_m2": -3.19, "asymmetry": 0.0, "isotope": "67Zn", "quadrupole_coupling_size_MHz": 9.42, "highest_NQR_line_MHz": 2.83}, "Al": {"Vzz_1e21_V_per_m2": -2.29, "asymmetry": 0.0, "Vzz_axis": "along c", "isotope": "27Al", "quadrupole_coupling_size_MHz": 8.11, "highest_NQR_line_MHz": 2.43}}}, "structure": {"cell": {"a": 4.301, "c": 7.991}, "sites": [["Hf", "2a", 0, 0, 0], ["Zr", "2b", 0, 0, 0.5], ["Zn", "2c", 0, 0.5, 0.25], ["Al", "2d", 0, 0.5, 0.75]], "relaxed_in": "r²SCAN", "starting_structure": "a calculated one from the Alexandria database"}, "ground_state": {"method": "r²SCAN", "program": "dft", "energy_above_hull_meV_per_atom": 91, "magnetic_order": "none"}, "notes_on_the_results": {"notes": ["By Löwdin's projections, Al's p orbital along the axis of Vzz holds 0.93 electrons, and the two across it 0.90 each on average. These counts move charge from anions to cations, so they compare only between sites with like neighbours, and to about 0.03 electron. In our tests an imbalance of under 0.2 electron followed the gradient poorly.", "At Hf, Zr and Zn, a coarser mesh of k-points may change the gradient by up to a quarter, or by 0.04 × 10²¹ V/m² where it is small."]}, "run_times": {"this_property": ["r²SCAN single point with electric field gradients (4 atoms, 16,000 k-points): 33 s on 16 vCPUs (AMD EPYC).", "r²SCAN single point with electric field gradients (4 atoms, 5,488 k-points): 41 s on 4 vCPUs (AMD EPYC).", "r²SCAN single point (4 atoms, 3,456 k-points): 34 s on 4 vCPUs (AMD EPYC).", "Together these used 14 vCPU-minutes."]}}